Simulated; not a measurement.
{"formula": "WNi4Ru", "space_group": "Cmmm", "property": "Bader charges", "method": {"name": "r²SCAN, with Bader's analysis of the density", "program": "our DFT code", "known_error": "In our tests on over 100 crystals, our DFT code's and VASP's mean charges of an element differed by 0.01 e in the median, and by about 0.3 e at most, in perchlorates, where our DFT code's match a calculation with all the electrons."}, "notes": ["A Bader charge is not an oxidation state: in a salt it's usually smaller, and in an alloy it also counts how the atoms share the space.", "Our own script averages the atoms' charges, and gives any maximum of the density on a bond between two like atoms of a non-metal or metalloid to those atoms.", "Electrons between the atoms, as in an electride, count as an atom's unless the density has a maximum there.", "The values leave out spin–orbit coupling."], "structure": {"cell": {"a": 3.67, "b": 10.516, "c": 3.675}, "sites": [["W", "2a", 0, 0, 0], ["Ni", "4i", 0, 0.3308, 0], ["Ni", "4j", 0, 0.1711, 0.5], ["Ru", "2c", 0.5, 0, 0.5]], "relaxed_in": "r²SCAN", "starting_structure": "a calculated one from the Alexandria database"}, "values": {"mean_charges_e": {"W": 0.91, "Ni": -0.14, "Ru": -0.36}, "mean_basin_volumes_Å3": {"W": 13.0, "Ni": 10.9, "Ru": 14.1}}, "ground_state": {"method": "r²SCAN", "program": "our DFT code", "energy_above_hull_meV_per_atom": 63, "magnetic_order": "none"}, "run_times": {"this_property": ["Our DFT code, r²SCAN single point with Bader charges (6 atoms, 1,200 k-points): 40 s on 4 vCPUs (AMD EPYC)."]}}